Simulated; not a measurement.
{"material": "amorphous C₈₀B₁₅Si₅ at 2.049 g/cm³", "nominal_atomic_percent": {"B": 15.0, "C": 80.0, "Si": 5.0}, "how_its_cells_were_made": "Learned potentials (NEPs) cooled 6 melts of about 102 atoms (starting temperature 4100 to 4400 K) at 36 to 150 K/ps, at the stated density. Of several coolings of each, the amorphous one of lowest energy was annealed by the learned potential PET-MAD. The amorphous ones were 4 from NEP89. VASP, in r²SCAN+rVV10 without spin, then relaxed each glass's atoms at 0 K. Springs hindered gas molecules from forming while it was hot. The density is an input. So fast a quench leaves far more dangling bonds than a real film has, and the composition may really crystallise or unmix.", "cell": "Number 2 of 4. One cell's values scatter about the glass's.", "atoms_in_the_cell": {"B": 14, "C": 78, "Si": 5}, "structure": {"method": "A learned potential's quench, last relaxed in r²SCAN+rVV10 by our DFT code.", "cubic_cell_side_angstrom": 9.986, "positions_angstrom": {"B": [[1.57, 6.67, 0.9], [2.24, 9.62, 1.31], [6.99, 4.56, 1.58], [1.48, 3.25, 3.25], [4.77, 6.19, 9.97], [7.75, 0.73, 5.8], [0.62, 7.12, 7.42], [9.91, 6.36, 3.5], [1.89, 0.36, 6.46], [0.64, 8.82, 4.07], [5.79, 0.41, 7.46], [2.83, 5.49, 0.96], [0.12, 4.74, 5.83], [9.13, 1.43, 3.38]], "C": [[5.58, 4.68, 8.22], [0.18, 8.57, 8.11], [5.36, 1.98, 9.49], [9.51, 2.13, 7.08], [7.72, 4.95, 2.92], [5.39, 4.82, 5.86], [3.48, 5.12, 9.5], [0.46, 7.74, 2.98], [1.62, 6.33, 8.36], [6.96, 4.7, 8.03], [4.69, 7.57, 9.36], [6.19, 1.23, 8.69], [1.77, 2.39, 0.67], [4.75, 4.69, 7.07], [3.9, 3.12, 1.6], [0.99, 8.52, 9.35], [7.05, 0.48, 4.42], [8.01, 4.89, 9.04], [0.76, 9.09, 0.68], [9.02, 5.47, 2.57], [9.02, 4.79, 6.94], [4.82, 9.4, 0.82], [3.37, 8.08, 9.59], [0.37, 5.63, 9.02], [2.38, 0.25, 2.69], [2.15, 0.58, 4.98], [0.08, 6.06, 5.02], [1.69, 2.28, 8.24], [4.62, 4.93, 4.71], [7.29, 0.04, 7.1], [4.9, 4.68, 9.49], [7.59, 4.75, 6.73], [5.65, 0.56, 4.26], [1.59, 0.0, 3.8], [9.67, 1.74, 9.45], [9.25, 5.08, 8.31], [8.9, 1.81, 5.86], [1.27, 3.53, 5.93], [6.87, 5.05, 4.1], [0.42, 8.48, 5.61], [0.32, 5.82, 0.41], [9.92, 1.71, 2.14], [5.01, 0.6, 2.97], [3.56, 2.57, 2.86], [9.18, 5.4, 1.14], [3.42, 0.98, 4.62], [3.16, 2.49, 0.48], [4.61, 0.71, 5.28], [1.04, 2.52, 1.96], [7.65, 0.94, 8.36], [2.63, 4.21, 5.91], [5.51, 5.26, 3.68], [3.3, 4.69, 7.1], [7.02, 8.6, 0.04], [5.56, 0.14, 1.79], [0.19, 7.1, 5.94], [5.64, 8.5, 9.96], [6.79, 4.85, 5.57], [3.46, 9.2, 0.52], [3.33, 4.4, 4.7], [2.03, 7.48, 9.36], [3.4, 4.52, 2.02], [3.88, 2.03, 9.36], [9.54, 2.2, 4.66], [2.77, 5.33, 8.27], [0.76, 9.24, 6.77], [7.95, 0.41, 3.36], [3.58, 1.09, 3.17], [1.01, 2.21, 9.47], [0.71, 3.03, 4.61], [0.92, 2.56, 7.06], [3.04, 1.73, 8.24], [0.93, 7.9, 1.68], [4.54, 0.54, 6.67], [2.95, 3.87, 3.37], [3.22, 0.82, 7.21], [7.99, 4.95, 0.44], [8.91, 1.7, 8.31]], "Si": [[7.4, 9.81, 1.57], [5.14, 5.61, 1.96], [9.44, 0.57, 0.84], [8.12, 9.02, 8.47], [5.61, 3.37, 0.74]]}}, "density": {"method": "It's an input.", "g_per_cm3": 2.05}, "pressure": {"method": "The static pressure at that density, in r²SCAN+rVV10 by our DFT code.", "known_error": "It was within 1.5 GPa of VASP's in 19 films. It depends on the quench, and isn't a prediction of a deposited film's stress.", "gpa": -1.1}, "thermal_conductivity": {"method": "Calculated by the harmonic theory of Allen and Feldman, in r²SCAN+rVV10 without spin, by our plane-wave PAW DFT code. That relaxed the cell's atoms again at its volume, to 0.003 eV/Å, and found its force constants by perturbation theory, at 500 eV and the k-point (¼, ¼, ¼). They were interpolated to 4×4×4 wavevectors. The long-ranged forces of the Born charges are left out in this cell, where the filled and empty levels at that k-point, which may be a defect's, lie within 0.5 eV, and the levels there are smeared by 0.05 eV. A mode's diffusivity sums its couplings to the others by the heat flux, and we gave that sum's delta function a Gaussian's standard deviation of 2.5 meV, which is four spacings of the lower half of the modes. The modes have Bose–Einstein statistics, and the structure is frozen at every temperature. Anharmonicity, the long free paths of sound waves, any electrons' heat and a film's interfaces are left out.", "known_error": "It failed its check, and can read far too low. For 17 films of silicon nitride, silicon and carbon at room temperature, it gave a median 0.7 of the measured value, and 0.4 to 1.0 for eight in ten. It told them apart no better than one constant does. Hydrogenated silicon came out at a third of the measured value, and a bulk diamond-like carbon at under a tenth. Three carbon films read 0.8 to 1.5 at room temperature, and 0.4 to 0.9 at 100 K.", "cautions": ["Some of these results are doubtful; see the notes after them."], "at_300_k_w_per_m_k": 1.55, "along_x_y_and_z_at_300_k_w_per_m_k": [1.81, 0.653, 2.2], "by_temperature_w_per_m_k": {"100 K": 0.434, "150 K": 0.764, "200 K": 1.07, "250 K": 1.34, "300 K": 1.55, "400 K": 1.87, "500 K": 2.07, "600 K": 2.2}, "notes_on_the_results": {"cautions": ["In this cell, halving or doubling the Gaussian changes the value at 100 K by 13%."]}}, "notes_on_the_results": {"remarks": ["2 of the 6 melts ended with crystallites or stacked layers, and are left out."]}, "run_times": ["r²SCAN+rVV10 relaxation, perturbation theory and Allen–Feldman sums in our DFT code (97 atoms): 365 s on 16 vCPUs (AMD EPYC)."]}